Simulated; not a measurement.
{"formula": "GdTa3O9", "space_group": "C2/m", "property": "pair of antisites", "of": {"defect": "Gd and Ta on each other's sites", "charge": 0}, "method": {"name": "r²SCAN supercell, relaxed in a fixed cell", "program": "dft", "known_error": "It wasn't checked against measurement; in our tests larger cells changed it by up to 0.52 eV, and may change it by more where the two atoms aren't neighbours or leave their sites."}, "notes": ["Two nearby atoms of unlike elements, from among Gd and Ta, were exchanged in an antiferromagnetic supercell of 104 atoms that repeats every 10.0 Å, and all atoms were relaxed in the fixed cell.", "Only the neutral defect was calculated, though in a crystal with a gap a charged one may cost less.", "An element's sites are numbered in the order in which the structure lists them.", "The values leave out spin–orbit coupling.", "The remaining notes are on the crystal's structure and ground state.", "The gap in r²SCAN is typically 20 to 30% too narrow, by our tests.", "r²SCAN can choose the wrong magnetic order, or give one to a crystal that really has none."], "caution": "The crystal's structure or ground state is in some doubt; see the notes after the results.", "structure": {"cell": {"a": 12.458, "b": 7.551, "c": 6.496, "beta": 94.52}, "sites": [["Gd", "4i", 0.2324, 0, 0.5532], ["Ta", "4e", 0.25, 0.25, 0], ["Ta", "8j", 0.034, 0.2478, 0.2634], ["O", "4i", 0.0417, 0, 0.211], ["O", "4i", 0.2274, 0, 0.9182], ["O", "4i", 0.4265, 0, 0.689], ["O", "8j", 0.0901, 0.214, 0.5697], ["O", "8j", 0.0917, 0.2895, 0.953], ["O", "8j", 0.2086, 0.2129, 0.2823]], "relaxed_in": "r²SCAN", "starting_structure": "a calculated one from the Alexandria database"}, "values": {"energy_to_exchange_two_nearby_atoms_eV": 3.45}, "ground_state": {"method": "r²SCAN", "program": "dft", "energy_above_hull_meV_per_atom": 14, "magnetic_order": "antiferromagnetic"}, "notes_on_the_results": {"notes": ["The cheapest pair is Gd–Ta2 (3.60 Å), whose exchange takes 3.45 eV.", "The mean distance to the atoms that were nearest to each site goes from 2.43 to 2.19 Å with Ta on Gd's site (8 O, which end at 1.98 to 2.80 Å) and from 2.00 to 2.25 Å with Gd on Ta2's site (5 O). Those atoms are each site's nearest before the swap, and needn't be so afterwards. The distances that shorten by 0.4 Å or more, to under 3.6 Å, are 1 O–Ta from 2.51 to 1.98 Å, 1 Gd–O from 3.12 to 2.72 Å, 2 O–O from 3.20 to 2.68 Å, 1 O–O from 3.22 to 2.77 Å, 1 O–O from 3.98 to 2.99 Å, 1 O–O from 3.98 to 3.19 Å and 2 more, which may include new bonds. One O atom moves by 0.8 Å.", "The exchanged atoms' moments: Gd +6.8 μB, against +6.9 on its own site. Each is counted in a sphere whose size follows the atom's shortest bond, so part of a change can come from that. The crystal's gap in r²SCAN is 3.00 eV, and the swap leaves no level deep in it, and no free electrons or holes.", "A learned potential (PET-OMat) gave DFT its first guesses, and found no other low minimum by pushing the atoms around this pair, leaving aside any in which it goes back. Also relaxed: Gd–Ta2 (3.52 Å), 0.45 eV higher; Gd–Ta1 (3.45 Å), 0.63 eV higher.", "The remaining notes are on the crystal's structure and ground state.", "The crystal lies 14 meV per atom above another structure of this formula, one from the Materials Project in space group P2_1/m."]}, "run_times": {"this_property": ["The learned potential PET-OMat, relaxations of a supercell with an antisite pair (104 atoms, 3 defect positions): 66 s on 16 vCPUs (AMD EPYC).", "r²SCAN relaxation in a fixed cell, 4 runs (104 atoms, 9 k-points, spin-polarised): from 2.4 min to 3.0 min (both of those: 6 steps) on 16 vCPUs (Intel Xeon), summing to 11 min.", "r²SCAN single point, 12 runs (spin-polarised): from 19 s (26 atoms, 36 k-points) to 5.7 min (104 atoms, 18 k-points) on 16 vCPUs (Intel Xeon), summing to 22 min.", "Together these used 9.1 vCPU-hours.", "Its runs, timed or not, include those on the perfect crystal."]}}